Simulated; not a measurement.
{"formula": "Rb3TiF7", "space_group": "P4/mbm", "property": "band gap", "method": {"name": "HSE06, without phonons or spin–orbit coupling, but for the values that name the coupling", "program": "dft", "known_error": "We have no test on such crystals, and in our tests on other compounds of early transition metals HSE06 was usually wider than the measured gap, mostly an edge of absorption, by 0.4 to 1.0 eV."}, "structure": {"cell": {"a": 8.075, "c": 5.949}, "sites": [["Rb", "2a", 0, 0, 0], ["Rb", "4h", 0.1898, 0.6898, 0.5], ["Ti", "2d", 0, 0.5, 0], ["F", "2b", 0, 0, 0.5], ["F", "4g", 0.1636, 0.6636, 0], ["F", "8k", 0.3863, 0.8863, 0.2263]], "relaxed_in": "r²SCAN", "starting_structure": "a measured one from the Crystallography Open Database"}, "values": {"band_gap_eV": 5.28, "gap_type": "direct", "valence_top_at": "Γ", "conduction_bottom_at": "Γ", "least_direct_gap_eV": 5.28, "band_gap_with_spin_orbit_eV": 5.26}, "ground_state": {"method": "r²SCAN", "program": "dft", "energy_above_hull_meV_per_atom": 7, "band_gap_eV": 3.68, "magnetic_order": "none"}, "notes_on_the_results": {"notes": ["The gap with spin–orbit coupling is HSE06's, less the 0.02 eV that the coupling takes from the gap in r²SCAN on this structure."]}, "run_times": {"this_property": ["HSE06 single point (22 atoms, 16 k-points): 17 s on 16 vCPUs (AMD EPYC).", "r²SCAN+SOC single point with band energies (22 atoms, 24 k-points, with a search for the band edges over many further k-points): 20 s on 16 vCPUs (AMD EPYC).", "Together these used 9.9 vCPU-minutes.", "Of these, the runs added for a study of the band edges with spin–orbit coupling (methods run: r²SCAN+SOC) used 5.3 vCPU-minutes.", "A calculation may also rest on runs that weren't added for it."]}}